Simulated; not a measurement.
{"reaction": "[WF₅(H₂O)] + e⁻ ⇌ [WF₅(H₂O)]⁻", "what": "Reduction of W(V) with 5 × fluoride, at a net charge of 0, to W(IV), with no proton", "ligand": {"name": "fluoride", "as_a_neutral_molecule": "HF", "SMILES_without_its_movable_protons,_and_with_its_donors_numbered": "[F-:1]"}, "about": "An equilibrium in water at 25 °C and infinite dilution, of the sort that decides what wet etches, cleans and polishes dissolve and keep in solution. A complex here has one central atom, and is given in its lowest form found, with whatever number of bound waters that has. Ions and ligands are crossed to fill series, so many of these species would really precipitate, polymerise or react further, or form too slowly to be seen, and none of that is considered.", "series": ["Reduction of M(V) with 5 × fluoride, at a net charge of 0, to M(IV), with no proton", "Reduction of W(V) with 5 × L, at a net charge of 0, to W(IV), with no proton", "Reduction of W(V) with n × fluoride, at a net charge of 0, to W(IV), with no proton", "Reduction of W(V) with 5 × fluoride, at a net charge of q, to W(IV), with no proton"], "method": {"solvent": "There are two models of the water, both inside a continuum. The fuller one gives each solute 12 explicit outer waters, beyond any that are bound to its centre. The other has no outer waters. The continuum has no hydrogen bonds, and hydrates small or highly charged ions too weakly, so without outer waters a reaction that neutralises charge is often too favourable by many powers of ten.", "structures": "The learned potential OrbMol-v2, with a cheap continuum and corrections from DFT, searched the number of bound waters, the donors, the protons' places, the shape and the conformation. The lowest forms were then relaxed in B3LYP-D4 by PySCF, in C-PCM water with SMD's radii, with def2-SVP on H to F, def2-TZVP on heavier atoms (less the main groups' f functions), and diffuse functions on N, chalcogens and halogens. They were ranked by their free energy in ωB97M-V, the main method, less 8 kJ/mol for each bound water, which is our estimate of its gain from outer waters. The lowest was given outer waters, as were any close second and any likely form with one or two more bound waters, which may last only among outer ones. The lowest of those was then taken, by that method and the potential's vibrations, or by DFT's own where those were in doubt. It's used in every method. The model with no outer waters uses the form from which that cluster was begun, which needn't be its own lowest. Except under its clusters, a species is described below as it is with no outer waters.", "outer_waters": "The learned potential searched about 250 arrangements of the outer waters on that form, and B3LYP-D4 relaxed the whole of the likeliest cluster in which the solute keeps its protons and ligands. Its vibrations are from one-sided differences of DFT's forces, less the potential's estimate of their anharmonic error. A solute X has the chemical potential of X(H₂O)₁₂, less that of (H₂O)₁₂ at a twelfth of the liquid's concentration. One minimum so stands for the liquid's many arrangements. Bound waters may come off as it relaxes, which leaves more than 12 outer ones, and those further ones are subtracted at water's own chemical potential. The solute's conformation isn't searched again among the waters, so it may keep an inner hydrogen bond that they would really open. A free ligand, or an ion with only water's ligands, usually has the mean of two or three independent searches. Any CCSD(T) value with outer waters is ωB97M-V's, plus what CCSD(T) changes in the reaction without them, in which each proton is for this counted as H₃O⁺ less H₂O. There is none if a species has another form among the waters.", "free_energies": "All methods share the terms for nuclear motion: a rigid rotor with B3LYP-D4's unscaled harmonic vibrations, from differences of its forces, with Grimme's free-rotor entropy for modes under about 100 cm⁻¹. Small imaginary wavenumbers, which waters' nearly free turns often give, count as real. The terms include the spin's multiplicity and the symmetry number, which for a complex and its clusters is that of its donors on the nearest ideal polyhedron, halved if it's chiral and its ligand isn't. A linear complex has the whole molecule's, if that is larger. Other forms, conformers and orbital degeneracy aren't counted. Solutes are at 1 mol/L, and water is the pure liquid.", "stand_ins": "So it searched again, with a closed-shell element standing in for the centre, for the outer waters of [WF₅(H₂O)], and for the forms and outer waters of [WF₅(H₂O)]⁻. DFT relaxed both results with the real element, and the second was taken if it was clearly lower or a new form.", "energies": "Final energies are single points by PySCF, in the def2-TZVPD basis with density fitting, in SMD's continuum of water at 25 °C, with SMD18's radii for Br and I and at least 2 Å for each metal. Elements past Kr have def2's scalar-relativistic core potentials, and there is no other relativity, no spin–orbit coupling and no counterpoise correction. The second continuum is C-PCM, with 1.2 times the van der Waals radii (1.32 Å for H, and at least 2.4 Å for metals) and no surface tensions. The values in a vacuum are on the same structures. There most ions with two or more negative charges don't bind their last electrons, which only the basis holds in. Open shells are unrestricted. Several fillings of the centre's open shell were tried where its levels lie close.", "water": "With outer waters, a water molecule's chemical potential is the step from (H₂O)₁₂ to (H₂O)₁₃, by the means of about 16 searches of each. Without them, it's that of one molecule in the continuum, at 55.34 mol/L.", "protons": "With outer waters, the proton's chemical potential is calculated, as the step from (H₂O)₁₂ to H⁺(H₂O)₁₂. Without them it isn't calculated: its hydration free energy is −1112.5 kJ/mol, which Tissandier and colleagues derived from measurements (as given by Kelly, Cramer and Truhlar, J. Phys. Chem. B 111, 408).", "electrons": "The electron is at the standard hydrogen electrode, with H₂ gas at 1 bar calculated in the same method.", "properties": "Charges, spins and Wiberg's bond orders are of ωB97M-V's orbitals in SMD, in intrinsic atomic orbitals that are built on the free atoms' Hartree–Fock orbitals. The frontier levels are that calculation's too, where the lowest empty one is often a diffuse state, and the dipole is about the centre of mass.", "tests": "Of 464 species that were searched again with twice the starts, 13 came out over 14 kJ/mol lower with outer waters, which is 2.5 powers of ten in a constant, and 13 as much higher. The largest fall was 25 kJ/mol. Of 925 searches of outer waters on ions that had several, 1 ended over 25 kJ/mol above their middle one, or the lower of two. Such a stray is left out, but wouldn't be noticed in a complex with a ligand, which nearly always has only one. In 189 reactions with no outer waters, ωB97M-V/def2-QZVPPD was 2.9 kJ/mol from the main method on average (4.2% of their free energies' mean size). In 189 reactions with no outer waters, ωB97M-V by Psi4 was 0.9 kJ/mol from the main method on average (1.3% of their free energies' mean size).", "runs": "The runs below include those on rival forms, whose warnings needn't apply to the forms that are used."}, "doubts": ["Some of these results are doubtful; see the notes after them."], "results": [{"model": "with 12 outer waters", "equation": "[WF₅(H₂O)] + e⁻ ⇌ [WF₅(H₂O)]⁻", "known_error": "Against 76 potentials that were measured, or follow from measured constants, ωB97M-V's values with 12 outer waters were 0.20 V off on average (34% of their mean size), with a mean error of +0.12. The other methods' average misses were: PBE0-D3(BJ) 0.19, r²SCAN-D4 0.31, CCSD(T) 0.08 (on 12). Between like-charged cases that differ only in the ion or the ligand, the 104 changes were off by 35% of their measured mean size, and 96% of the 83 of 0.2 V or more had the right sign. Within one oxidation state, the 46 changes were off by 14% of their measured mean size, and 100% of the 35 of 0.2 V or more had the right sign. The check of ωB97M-V, whose marks were 0.3 V, 50% and 85%, was passed. For the 5 with this case's charges, the mean error was +0.05, with a standard deviation of 0.33. Too few have this ion or this ligand to give an error for those.", "scatter": "Independent searches of one solute's outer waters scatter by about 6 kJ/mol, which here is a standard deviation of about 0.08 in the value.", "standard potential against the hydrogen electrode, in V": {"ωB97M-V": -0.01, "PBE0-D3(BJ)": -0.15, "r²SCAN-D4": -0.42}, "agreement": "The 3 methods agree in sign, and span 0.41. They share the structures and the model of the water, whose errors aren't in that spread."}, {"model": "with no outer waters", "equation": "[WF₅(H₂O)] + e⁻ ⇌ [WF₅(H₂O)]⁻", "known_error": "Against 76 potentials that were measured, or follow from measured constants, ωB97M-V's values with no outer waters were 0.47 V off on average (83% of their mean size), with a mean error of +0.43. The other methods' average misses were: PBE0-D3(BJ) 0.36, r²SCAN-D4 0.27, LC-ωPBE-D3(BJ) 0.44, CCSD(T) 0.29 (on 12). Between like-charged cases that differ only in the ion or the ligand, the 104 changes were off by 29% of their measured mean size, and 99% of the 83 of 0.2 V or more had the right sign. Within one oxidation state, the 46 changes were off by 18% of their measured mean size, and 100% of the 35 of 0.2 V or more had the right sign. The check of ωB97M-V, whose marks were 0.3 V, 50% and 85%, was missed. For the 5 with this case's charges, the mean error was +0.32, with a standard deviation of 0.23. Too few have this ion or this ligand to give an error for those.", "standard potential against the hydrogen electrode, in V": {"ωB97M-V": 0.05, "PBE0-D3(BJ)": -0.19, "r²SCAN-D4": -0.43, "LC-ωPBE-D3(BJ)": -0.07}, "agreement": "The 4 methods differ in sign, and span 0.48. They share the structures and the model of the water, whose errors aren't in that spread.", "in_another_continuum": {"ωB97M-V in C-PCM": 0.15}}], "free_energy's_parts_kJ_per_mol, with H₂ as the reductant": {"ωB97M-V energy in a vacuum": 1339.2, "ωB97M-V SMD solvation": -210.3, "the protons' cited hydration": -1112.5, "B3LYP-D4 nuclear motion, with spin and symmetry": -21.6, "total with no outer waters": -5.2, "ωB97M-V change to the model with outer waters": 6.2, "total with 12 outer waters": 1.0}, "species": [{"species": "[WF₅(H₂O)]", "spin": "doublet", "spins_tried": ["doublet"], "ωB97M-V_⟨S²⟩": 0.752, "coordination_number": 6, "shape": "octahedral", "opposite_each_other": ["F and F", "F and F", "F and H₂O"], "bonds_to_the_centre": [{"donor": "F", "B3LYP-D4_lengths_Å": [1.865, 1.866, 1.901, 1.923, 1.923], "ωB97M-V_bond_orders": [0.79, 0.78, 0.72, 0.67, 0.66]}, {"donor": "H₂O", "B3LYP-D4_lengths_Å": [2.079], "ωB97M-V_bond_orders": [0.44]}], "ωB97M-V_charges_e": {"W": 2.27, "F, on average": -0.51, "H₂O": 0.28}, "ωB97M-V_spin_on_the_centre": 0.86, "most_positive_proton": {"on": "O", "ωB97M-V_charge_e": 0.47, "B3LYP-D4_bond_length_Å": 0.976}, "ωB97M-V_levels_eV": {"highest filled": -9.066, "lowest empty": -1.091}, "ωB97M-V_dipole_D": 9.78, "ωB97M-V_SMD_solvation_energy_kJ_per_mol": -96.3, "B3LYP-D4_zero_point_energy_kJ_per_mol": 91.4, "symmetry_number": 4, "searched": {"relaxations by the learned potential": 176, "constitutions ranked by DFT": 5, "forms that DFT began to relax": 8}, "other_forms": [{"form": "[WF₅(H₂O)₂]", "spin": "doublet", "shape": "pentagonal bipyramidal", "donors": {"F": 5, "H₂O": 2}, "free_energy_above_it_with_no_outer_waters_kJ_per_mol": {"ωB97M-V": 23.3, "PBE0-D3(BJ)": 29.3, "r²SCAN-D4": 19.4, "LC-ωPBE-D3(BJ)": 32.9}}], "B3LYP-D4_harmonic_wavenumbers_cm⁻¹": "82 116 136 146 165 168 215 217 225 252 263 460 575 588 607 627 686 721 1598 3680 3761", "B3LYP-D4_atoms_Å": "W 0.000 0.000 0.000; F -1.445 -1.166 -0.503; F 1.452 1.166 0.480; F -0.338 -0.357 1.836; F 1.187 -1.432 -0.137; F -1.172 1.452 0.004; O 0.370 0.401 -2.006; H -0.161 0.069 -2.754; H 1.063 1.002 -2.339", "its_clusters_with_outer_waters": [{"hydrogen_bonds_given_to_the_outer_waters": 2, "hydrogen_bonds_taken_from_them": 3, "ωB97M-V_charge_on_them_e": 0.28, "B3LYP-D4_bonds_to_the_centre_Å": {"F": [1.888, 1.889, 1.918, 1.934, 1.934], "H₂O": [1.973]}, "ωB97M-V_chemical_potential_less_that_with_no_outer_waters_kJ_per_mol": -15.7}], "the_first_cluster's_B3LYP-D4_atoms_Å": "W 0.000 0.000 0.000; F -1.011 -0.674 -1.484; F 1.037 0.666 1.491; F 0.018 -1.760 0.802; F 1.637 -0.420 -0.843; F -1.616 0.330 0.919; O -0.034 1.793 -0.823; H -0.263 1.979 -1.816; H 0.256 2.730 -0.352; O 4.465 3.502 0.145; H 3.887 3.808 -0.587; H 4.891 2.694 -0.222; O 2.554 4.046 -1.858; H 1.786 4.175 -1.258; H 2.522 4.769 -2.502; O -2.504 5.647 -1.856; H -1.767 5.872 -2.444; H -2.759 4.720 -2.103; O -3.209 3.024 -2.274; H -3.198 2.809 -1.310; H -2.400 2.617 -2.639; O 2.436 3.132 1.957; H 3.222 3.184 1.355; H 2.147 2.204 1.923; O 0.650 3.938 0.144; H 1.251 3.754 0.921; H -0.156 4.435 0.448; O 5.435 1.223 -1.168; H 4.664 1.246 -1.781; H 6.206 1.413 -1.724; O -0.585 2.323 -3.244; H 0.016 1.760 -3.810; H -0.303 3.238 -3.404; O -1.708 5.077 0.665; H -1.990 5.409 -0.230; H -1.867 5.800 1.291; O 3.029 1.418 -2.576; H 2.551 0.882 -1.919; H 2.808 2.353 -2.349; O 1.188 0.805 -4.543; H 1.457 1.118 -5.420; H 1.946 1.016 -3.944; O -3.205 2.725 0.478; H -2.658 1.972 0.754; H -2.672 3.525 0.687"}, {"species": "[WF₅(H₂O)]⁻", "spin": "triplet", "spins_tried": ["triplet", "singlet"], "ωB97M-V_⟨S²⟩": 2.005, "coordination_number": 6, "shape": "octahedral", "opposite_each_other": ["F and F", "F and F", "F and H₂O"], "bonds_to_the_centre": [{"donor": "F", "B3LYP-D4_lengths_Å": [1.962, 1.962, 1.962, 1.962, 2.003], "ωB97M-V_bond_orders": [0.6, 0.6, 0.6, 0.6, 0.54]}, {"donor": "H₂O", "B3LYP-D4_lengths_Å": [2.199], "ωB97M-V_bond_orders": [0.32]}], "ωB97M-V_charges_e": {"W": 1.93, "F, on average": -0.62, "H₂O": 0.19}, "ωB97M-V_spin_on_the_centre": 1.78, "most_positive_proton": {"on": "O", "ωB97M-V_charge_e": 0.445, "B3LYP-D4_bond_length_Å": 0.973}, "ωB97M-V_levels_eV": {"highest filled": -7.308, "lowest empty": 0.724}, "ωB97M-V_dipole_D": 10.2, "ωB97M-V_SMD_solvation_energy_kJ_per_mol": -306.6, "B3LYP-D4_zero_point_energy_kJ_per_mol": 88.8, "symmetry_number": 4, "searched": {"relaxations by the learned potential": 704, "constitutions ranked by DFT": 15, "forms that DFT began to relax": 28}, "B3LYP-D4_harmonic_wavenumbers_cm⁻¹": "41i 115 126 130 140 173 179 183 215 239 370 478 502 514 516 517 598 700 1598 3719 3787", "B3LYP-D4_atoms_Å": "W 0.000 0.000 0.000; F -0.837 -1.755 0.256; F -0.903 0.661 1.612; F 0.866 1.745 -0.233; F 0.942 -0.671 -1.585; F -1.541 0.595 -1.133; O 1.691 -0.697 1.220; H 2.509 -0.170 1.174; H 1.517 -0.837 2.167", "its_clusters_with_outer_waters": [{"hydrogen_bonds_given_to_the_outer_waters": 2, "hydrogen_bonds_taken_from_them": 6, "ωB97M-V_charge_on_them_e": -0.05, "B3LYP-D4_bonds_to_the_centre_Å": {"F": [1.962, 1.964, 1.964, 1.981, 2.027], "H₂O": [2.114]}, "ωB97M-V_chemical_potential_less_that_with_no_outer_waters_kJ_per_mol": -16.6}], "the_first_cluster's_B3LYP-D4_atoms_Å": "W 0.000 0.000 0.000; F -0.637 -1.782 0.518; F -0.411 0.678 1.815; F 0.609 1.790 -0.529; F 0.429 -0.666 -1.797; F -1.863 0.483 -0.637; O 1.929 -0.526 0.688; H 2.770 -0.008 0.493; H 2.071 -1.111 1.484; O 4.733 -1.126 -1.761; H 3.936 -1.716 -1.736; H 5.481 -1.701 -1.542; O 1.351 -3.768 0.549; H 0.540 -3.229 0.468; H 1.770 -3.389 1.349; O 2.437 -2.634 -1.792; H 1.758 -1.943 -1.917; H 2.164 -3.071 -0.952; O 4.225 0.746 2.911; H 4.327 0.679 1.934; H 4.232 -0.171 3.225; O 1.785 1.938 3.196; H 2.624 1.427 3.066; H 1.111 1.489 2.651; O -0.006 -1.111 4.003; H -0.291 -0.547 3.259; H 0.321 -0.466 4.673; O 4.164 0.712 0.164; H 4.466 0.129 -0.577; H 3.878 1.585 -0.210; O -2.195 1.267 -3.208; H -1.450 0.873 -3.686; H -2.069 0.972 -2.279; O 0.971 0.916 5.635; H 1.318 1.370 4.828; H 1.759 0.683 6.149; O 2.652 4.224 1.896; H 3.455 4.493 2.366; H 2.315 3.441 2.397; O 3.052 3.072 -0.592; H 2.987 3.539 0.276; H 2.169 2.666 -0.695; O 2.136 -2.176 2.757; H 1.378 -1.837 3.308; H 2.922 -2.138 3.321"}], "notes_on_the_results": {"doubts": ["[WF₅(H₂O)]: Other clusters with outer waters were dropped as DFT relaxed them (in 4 attempts, a hydroxide or hydronium ion split off), so any that lasted may be untypical."]}, "run_times": ["a search by a learned potential (OrbMol-v2, with a cheap continuum), with single points and forces by B3LYP-D4 in C-PCM water in PySCF, 3 runs (12 atoms): 102 to 137 s each on 8 vCPUs (AMD EPYC).", "relaxation of the likeliest forms by B3LYP-D4 in C-PCM water, in PySCF, 4 runs (9 to 12 atoms): 295 to 498 s each on 8 vCPUs (AMD EPYC).", "a search by a learned potential (OrbMol-v2, with a cheap continuum), with single points by B3LYP-D4 in C-PCM water in PySCF (3 atoms): 18 s on 8 vCPUs (AMD EPYC).", "relaxation of the likeliest forms by B3LYP-D4 in C-PCM water, in PySCF, 2 runs (3 to 9 atoms): 17 to 491 s each on 4 vCPUs (AMD EPYC).", "vibrations by B3LYP-D4 in C-PCM water, in PySCF, 4 runs (2 to 9 atoms): 5 to 266 s each on 4 vCPUs (AMD EPYC).", "def2-TZVPD single points in PySCF, in four functionals in SMD water, and in ωB97M-V also in C-PCM and a vacuum, 11 runs (2 to 12 atoms): 5 to 313 s each on 4 vCPUs (AMD EPYC, Intel Xeon).", "vibrations by B3LYP-D4 in C-PCM water, in PySCF (12 atoms): 192 s on 16 vCPUs (AMD EPYC).", "a search of outer waters by a learned potential (OrbMol-v2, with a cheap continuum), 2 runs (45 atoms): 849 to 876 s each on 32 vCPUs (AMD EPYC).", "relaxation with outer waters by B3LYP-D4 in C-PCM water, in PySCF, 4 runs (45 atoms): 986 to 5,172 s each on 16 vCPUs (AMD EPYC).", "a search of outer waters by a learned potential (OrbMol-v2, with a cheap continuum), with a closed-shell stand-in for the centre, 2 runs (45 atoms): 913 to 1,034 s each on 32 vCPUs (AMD EPYC).", "vibrations with outer waters by B3LYP-D4 in C-PCM water, in PySCF, 4 runs (45 atoms): 1,434 to 2,706 s each on 32 vCPUs (AMD EPYC).", "def2-TZVPD single points in PySCF, in three functionals in SMD water, 2 runs (45 atoms): 781 to 2,765 s each on 16 vCPUs (AMD EPYC).", "a search by a learned potential (OrbMol-v2, with a cheap continuum and a closed-shell stand-in for the centre), with single points and forces by B3LYP-D4 in C-PCM water in PySCF, 2 runs (9 atoms): 127 to 129 s each on 8 vCPUs (AMD EPYC, Intel Xeon).", "relaxation by B3LYP-D4 in C-PCM water, in PySCF (2 atoms): 17 s on 4 vCPUs (AMD EPYC)."]}